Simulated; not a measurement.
{"formula": "Nb4AlSb2", "space_group": "I4/mcm", "property": "orbital make-up of the electronic states", "method": {"name": "r²SCAN, with Löwdin's projections of the states", "program": "our DFT code", "known_error": "In our tests on 61 crystals, our DFT code and VASP agreed within 0.05 eV on a centre and 1 point on a share nine times in ten, but another choice of orbitals often changes a share by 10 to 60% of itself, and typically moves a centre by 0.1 eV, or by 0.3 for an early metal's d and 0.7 for a metal's p."}, "notes": ["Our DFT code projects the states on free atoms' orbitals, made orthogonal by Löwdin's method, and our own script averages over energy, so counts and shares are approximate.", "A shell's centre is the mean energy of the middle 80% of its filled states, over all its element's atoms, and its marks are the means around their 10% and 90% points. Its count includes its share of the bonds, so a formally empty shell has one too.", "Energies are from the Fermi level, and states are counted down to −17 eV. A shell may have gaps between its marks, so its centre is a mean and needn't be a level. Weight in a distant band can pull a mark far out, and the centre too.", "Densities of states are of both spins, and are converged to about 5%, except beside narrow peaks and in dips. Those at the Fermi level are averaged over about 0.1 eV, so beside a steep edge they take in its tail.", "The rest of the states lies in shells that aren't named, such as most elements' outer s, or in no orbital, as between the atoms. Most metals' empty p shells aren't projected on, so their neighbours' counts and shares take in part of that weight.", "These states are calculated without spin–orbit coupling, which would split Sb 5p."], "structure": {"cell": {"a": 10.49, "c": 4.999}, "sites": [["Nb", "16k", 0.0862, 0.2096, 0], ["Al", "4a", 0, 0, 0.25], ["Sb", "8h", 0.1434, 0.6434, 0]], "relaxed_in": "r²SCAN", "starting_structure": "a calculated one, made by putting other elements into a structure from the Materials Project or the Crystallography Open Database and relaxing it with the learned potential PET-OMat"}, "values": {"filled_shells": {"Nb 4d": {"electrons_per_atom": 4.4, "centre_eV": -2.17, "lower_mark_eV": -5.2, "upper_mark_eV": -0.7}, "Al 3p": {"electrons_per_atom": 2.1, "centre_eV": -3.26, "lower_mark_eV": -6.4, "upper_mark_eV": -1.6}, "Sb 5s": {"electrons_per_atom": 1.5, "centre_eV": -10.06, "lower_mark_eV": -10.8, "upper_mark_eV": -6.6}, "Sb 5p": {"electrons_per_atom": 3.4, "centre_eV": -3.41, "lower_mark_eV": -5.2, "upper_mark_eV": -1.3}}, "states_at_the_fermi_level_per_eV_per_atom": 0.29, "mean_states_per_eV_per_atom_in_ranges_from_the_fermi_level": {"−1.5 to 0 eV": 0.77, "−0.3 to 0 eV": 0.34, "0 to 0.3 eV": 0.27, "0 to 1.5 eV": 0.61}, "shares_at_the_fermi_level_percent": {"Nb 4d": 80, "Sb 5p": 12, "Sb 5s": 1, "Al 3p": 1, "the rest": 6}, "states_at_the_fermi_level_per_eV_per_atom_of_its_element": {"Nb 4d": 0.41, "Al 3p": 0.016, "Sb 5s": 0.009, "Sb 5p": 0.12}}, "ground_state": {"method": "r²SCAN", "program": "our DFT code", "energy_above_hull_meV_per_atom": 0, "magnetic_order": "none"}, "notes_on_the_results": {"notes": ["Within 1.5 eV of the Fermi level the density of states, per eV and atom and averaged over about 0.1 eV, is highest (1.34) at −1.30 eV. It stays above half of that from −2.83 to −0.73 eV, which reaches beyond those 1.5 eV. Within 1.5 eV of the Fermi level it is lowest (0.24) at +0.10 eV."]}, "run_times": {"this_property": ["Our DFT code, r²SCAN single point with density of states (14 atoms, 8×8×8 k-mesh, 15×15×15 k-mesh for the density of states): 54 s on 16 vCPUs (AMD EPYC)."]}}